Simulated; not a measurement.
{"formula": "Bi2Te3", "space_group": "R-3m", "property": "a calculation that gave no result", "of": {"calculation": "a search for hops in a learned potential", "settings": {"ion": "Te", "by": "interstitial"}}, "method": {"name": "a search for hops in a learned potential, for the crystal as relaxed in r²SCAN+rVV10", "program": "UPET 0.3.1, and the DFT code"}, "notes": ["The remaining notes are on the crystal's structure and ground state.", "The ground state's two gaps alone don't show whether spin–orbit coupling has inverted the bands.", "Without spin–orbit coupling, the gap in r²SCAN+rVV10 of a compound of Pb, Bi or Po can be far wider than the real one, as it is in PbTe and Bi₂Te₃.", "With spin–orbit coupling a gap in r²SCAN+rVV10 is usually too narrow, unless the bands are inverted, so it needn't be nearer the real one than the gap without."], "caution": "The crystal's structure or ground state is in some doubt; see the notes after the results.", "structure": {"cell": {"a": 4.393, "c": 31.47}, "sites": [["Bi", "6c", 0, 0, 0.3982], ["Te", "3a", 0, 0, 0], ["Te", "6c", 0, 0, 0.2141]], "relaxed_in": "r²SCAN+rVV10", "starting_structure": "a measured one from the Crystallography Open Database"}, "ground_state": {"method": "r²SCAN+rVV10", "program": "dft", "energy_above_hull_meV_per_atom": 0, "magnetic_order": "none"}, "notes_on_the_results": {"notes": ["No barrier is given for interstitial Te, since the learned potential PET-MAD lets the extra Te bond to another, as a neutral atom would and an ion wouldn't, so it may have missed the ion's own hops. So DFT had no sound path to calculate. The search ran in the learned potential PET-MAD, in a supercell of 80 atoms that repeats every 14.6 Å, with the crystal's lattice held. The interstitial and its saddles were then relaxed again in a cell of 320 atoms (22.8 Å), whose energies are given. The potential has no notion of charge. The interstitial can rest in several forms. Form A is a pair of Te atoms 2.71 Å apart that share one Te2 site. Form B, which is 0.45 eV higher, is at (0.33, 0.67, 0.17), with 2 Bi at 3.50 Å and 6 Te at 3.08 Å. Form C, which is 0.54 eV higher, is at (0.54, 0.08, 0.17), with 2 Bi at 3.63 to 4.02 Å and 3 Te at 2.70 to 2.98 Å. Form D, which is 0.56 eV higher, is at (0.33, 0.17, 0.17), with 2 Te at 2.77 Å. Energies are counted from the interstitial's lowest form. The interstitial's lowest hops are one from form A to form A, of 1.24 Å along a, with its saddle at 0.05 eV; one from form A to form A, in which 2 atoms move together, by 0.83 and 0.83 Å, at 0.05 eV; one from form C to form D, of 1.11 Å, at 0.58 eV. Of 4 candidate hops, all were followed to a saddle, and 1 of those proved to be several hops in a row. As the potential relaxes them, without DFT, the hops that it followed to a saddle cross the crystal in the ab plane at 0.58 eV. That figure doesn't count as a value. Every barrier, place, length and energy here, but the perfect crystal's, comes from structures that the learned potential relaxed and DFT didn't. In the supercell the potential has 0.62 eV for the saddle that limits its own easiest path, and on the same structures, with no atom moved, a second potential, PET-OMat, has 0.58 eV.", "The remaining notes are on the crystal's structure and ground state.", "Learned potentials relaxed some other structures of this formula and put them higher, and DFT didn't calculate them, so one may still be lower."]}, "run_times": {"this_calculation": ["The learned potential PET-MAD, relaxations and nudged elastic bands for an interstitial's hops (81 atoms, at least 4 paths, minima and saddles relaxed again with 321 atoms): 4.1 min on 16 vCPUs (Intel Xeon)."]}}